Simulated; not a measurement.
{"formula": "Cs4PbBr6", "space_group": "R-3c", "property": "the electronic and static permittivities, Born charges and optical vibrations at Γ", "method": {"name": "a repeat of the dielectric response, starting from the crystal as relaxed in r²SCAN+rVV10", "program": "VASP 6.6.1", "run_in": "r²SCAN+rVV10", "the_first_calculation_was_run_in": "r²SCAN+rVV10", "as_run": ["VASP calculated the response to a field from finite fields, and the vibrations at Γ from displacements in r²SCAN+rVV10, for the crystal as our DFT code relaxed it."], "by_quantity": ["birefringence: r²SCAN+rVV10, of the electrons alone, at long wavelengths; in size", "refractive index: r²SCAN+rVV10, of the electrons alone, at long wavelengths"], "the_first_calculation_in_general": "Perturbation theory gives the electronic permittivity and, except in most magnets, the Born charges. Where it can't take the ground state's functional, another stands in. Harmonic vibrations give the ions' part. Against measurements, r²SCAN's electronic permittivity was typically 5% off (HSE06's 2%), at worst 31% high or 66% low, and the top frequency 3%. Across 120 crystals, r²SCAN's static permittivity was typically 4% off below 20, and 21% above. Our DFT code gives the electrons' response and force constants. A repeat uses VASP. Our own scripts take slopes where runs give only forces or Berry phases, impose symmetry and sum rules, find the modes, and apply Gonze and Lee's formulas.", "caveats": ["VASP's response to a field is on a fixed k-mesh, and unlike our DFT code's has no test of its own error."]}, "notes": ["VASP calculated the response to a field from finite fields, and the vibrations at Γ from displacements in r²SCAN+rVV10, for the crystal as our DFT code relaxed it.", "VASP's response to a field is on a fixed k-mesh, and unlike our DFT code's has no test of its own error. We set its finite fields up to 2.5 times as strong as those from which VASP warns of tunnelling."], "caution": "Some of these results are doubtful; see the notes after them.", "values": {"electronic_permittivity": 3.03, "static_permittivity": 7.0, "refractive_index": 1.74, "birefringence": 0.011, "lowest_optical_vibration_at_Γ_in_cm⁻¹": 19, "highest_vibration_at_Γ_without_the_longitudinal_shift_in_cm⁻¹": 126, "highest_vibration_at_Γ_with_the_longitudinal_shift_in_cm⁻¹": 131}, "structure": {"cell": {"a": 13.597, "c": 17.244}, "sites": [["Cs", "6a", 0, 0, 0.25], ["Cs", "18e", 0.3769, 0, 0.25], ["Pb", "6b", 0, 0, 0], ["Br", "36f", 0.0297, 0.1948, 0.398]], "relaxed_in": "r²SCAN+rVV10", "starting_structure": "a measured one from the Crystallography Open Database"}, "notes_on_the_results": {"notes": ["Electronic permittivity ε∞, with the ions held: 3.02 in the plane of a and b and 3.05 along c, with a mean of 3.03. Well below the gap and above the vibrations, the mean gives a refractive index of 1.740, and the birefringence is 0.011, with the higher index for a field along c.", "Born charges in e, as means over directions: Cs1 +1.21 (principal values +0.95, +0.95 and +1.72), Cs2 +1.26 (principal values +1.06, +1.20 and +1.52), Pb +3.01, Br −1.33 (principal values −2.08, −0.98 and −0.94).", "Static permittivity, with the ions free and the cell held: 6.92 in the plane of a and b and 7.17 along c, with a mean of 7.01. Of the 3.98 that the ions add to the mean, 1.06 comes from the vibration at 90 cm⁻¹ (kinetic energy 58% Br, 24% Pb and 18% Cs), 1.05 from that at 92 cm⁻¹ (50% Br and 42% Pb) and 0.82 from that at 74 cm⁻¹ (56% Br and 36% Cs). The lowest vibration that adds 0.1 or more is at 51 cm⁻¹ (68% Br and 22% Cs), and adds 0.28. The polar vibrations' mean frequency, weighted by what each adds and taken over inverse squares, is 73 cm⁻¹.", "Optical vibrations at Γ, without the longitudinal shift, run from 19 to 126 cm⁻¹, and number 63. The lowest one's kinetic energy is 67% Cs and 33% Br, and the highest one's 100% Br. With the field that a long polar wave brings, the highest frequency in any direction is 131 cm⁻¹, and that vibration's kinetic energy is 60% Br, 23% Pb and 17% Cs.", "The lowest frequency is too near zero to tell whether the crystal would distort, since for such a vibration a real one under 20 cm⁻¹ can't be told from an imaginary one."], "on_the_method": {"caveats": ["The lowest frequency is too near zero to tell whether the crystal would distort, since for such a vibration a real one under 20 cm⁻¹ can't be told from an imaginary one."]}}, "run_times": {"this_calculation": ["VASP, r²SCAN+rVV10 finite-field permittivity and Born charges with their ground state (22 atoms, 2×2×2 k-mesh): 71 min on 16 vCPUs (AMD EPYC).", "VASP, r²SCAN+rVV10 forces in one displaced cell for Γ phonons, 11 runs (22 atoms, 3×3×3 k-mesh): 8.9 to 21 min each on 16 vCPUs (AMD EPYC), summing to 2.0 h.", "Together these used 51 vCPU-hours."]}}